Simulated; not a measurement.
{"formula": "SrCaFeO4", "space_group": "I4mm", "property": "optical response and colour of a metal", "method": {"name": "r²SCAN+U (U = 2.5 eV on Fe)", "program": "dft", "known_error": "In our tests on 21 metals, its reflectance near 633 nm missed the measured one by 4 percentage points in the median, but by 19 to 28 in copper, TiN and AuAl₂, and in an earlier test by 38 in VN."}, "notes": ["The spectrum is that of independent particles, without local fields or spin–orbit coupling. The free electrons' damping isn't calculated, but taken as 0.1 eV. The transitions between bands are smeared by 0.1 eV, and their lifetimes, which would smooth peaks and dips, are left out.", "A reflectance is a flat surface's at normal incidence, and the colour is that of its mirror reflection in daylight. They and ε are means over polarisations. The film is free-standing and has that mean ε, and the sunlight is AM1.5G. The sphere is far smaller than the wavelength, and a value for a range is a mean over photon energy. The dip is the lowest clear local minimum from 390 to 750 nm, and its place is only rough.", "These are the figures of the magnetic order that is given, and can change much with that order. The plasma energy and colour can be far off if the moments are false.", "The lowest plasmon is taken as the first energy at which ε₁ rises through zero with an ε₂ under 2, or under 5 if that zero is sharp. The strongest peak of energy loss can lie far higher.", "The remaining notes are on the crystal's structure and ground state.", "r²SCAN+U can choose the wrong magnetic order, or give one to a crystal that really has none."], "caution": "The crystal's structure or ground state is in some doubt; see the notes after the results.", "structure": {"cell": {"a": 3.807, "c": 12.115}, "sites": [["Sr", "2a", 0, 0, 0], ["Ca", "2a", 0, 0, 0.2861], ["Fe", "2a", 0, 0, 0.6462], ["O", "2a", 0, 0, 0.4825], ["O", "2a", 0, 0, 0.8037], ["O", "4b", 0, 0.5, 0.1493]], "relaxed_in": "r²SCAN+U (U = 2.5 eV on Fe)", "starting_structure": "a calculated one from the Alexandria database"}, "values": {"unscreened_plasma_energy_of_free_electrons_eV": 2.51, "least_unscreened_plasma_energy_over_polarisations_eV": 0.79, "polarisation_of_plasmon_and_onset": "across c", "lowest_plasmon_eV": 1.49, "interband_onset_eV": null, "width_of_clear_window_above_plasmon_eV": 1.02, "reflectance_percent": {"450 nm": 25, "550 nm": 17, "633 nm": 13, "650 nm": 12}, "permittivity_at_633_nm": {"ε1": 4.8, "ε2": 1.2}, "dip_in_reflectance": {"wavelength_nm": 720, "reflectance_percent": 10}, "interband_ε2": {"0.5 eV": 3.6, "0.75 eV": 2.4, "1 eV": 1.9, "1.25 eV": 1.1, "1.5 eV": 0.97, "2 eV": 1.2, "3 eV": 5.9, "5 eV": 0.82}, "colour_CIELAB": {"L*": 48, "a*": 0, "b*": -15, "C*": 15}, "sunlight_absorbed_by_an_opaque_piece_percent": 72, "daylight_through_a_10_nm_film_percent": 78, "width_of_hyperbolic_range_eV": 0.95, "absorption_of_a_small_sphere_in_water_um2_per_um3": {"400 to 700 nm": 8.0, "700 to 1350 nm": 17}, "mean_interband_ε2_from_800_to_2500_nm": 1.8}, "ground_state": {"method": "r²SCAN+U", "program": "dft", "energy_above_hull_meV_per_atom": 26, "magnetic_order": "ferromagnetic"}, "notes_on_the_results": {"notes": ["The free electrons' plasma energy is 2.51 eV (3.0 across c and 0.8 along c). The plasmon is given for light polarised across c, where the crystal conducts best. With the transitions between bands, the lowest plasmon lies at 1.49 eV, where that polarisation's ε₁ rises through zero and ε₂, with the free electrons' part, is 1.2. By axis, the lowest plasmons are: 1.49 eV across c and none under 8 eV (a zero at 0.29 eV is too damped) along c.", "Up to 8 eV, the mean ε₂ of the transitions between bands has local peaks of 6.5 at 3.1 eV and 3.6 at 7.1 eV. For light polarised across c, the ε₂ of the transitions between bands is already over 1 at 0.3 eV, the lowest energy that is looked at, so no onset is given. But it falls under 1 higher up. Counting only energies below 5 eV, it stays there longest from 1.45 eV, and that stretch ends at 2.51 eV. It stays under 1 from the plasmon up to 2.51 eV, which is a clear window of 1.02 eV.", "At 633 nm, by axis, ε is 2.7 + 0.75i across c and 8.8 + 2.0i along c. Depending on the polarisation, it reflects 7% across c and 25% along c, a contrast of 18 points.", "Between 0.5 and 5 eV, a small sphere of it in water absorbs with its most prominent peak at 3.77 eV, where its cross-section for each volume is 50 μm² per μm³ and ε is −0.08 + 3.1i for the polarisation that absorbs most. The sphere's plasmon needs ε₁ near −3.5 and a small ε₂.", "From 0.35 eV to 1.30 eV the crystal is hyperbolic: ε₁ is negative for one polarisation and positive for another, and in both larger in size than ε₂. The loss matters least at 0.46 eV, where ε is −36 + 15i across c and 3.8 + 0.91i along c. Its lower end is set by the positive ε₁, and just beyond it ε is 1.6 + 1.8i along c. Its upper end is set by the negative ε₁, and just beyond it ε is −1.6 + 1.7i across c.", "The remaining notes are on the crystal's structure and ground state.", "The Fe ions lie on a symmetry axis and, by a rough count from the net moment, may have their d level partly filled, and no run started from a Jahn–Teller distortion that alternates from ion to ion. So r²SCAN+U could have missed a gap that needs such a distortion, or an order of the orbitals or charges.", "The crystal comes out as a metal with its U, which suits insulators: a U favours moments, and an order of charges or orbitals that would open a gap can be missed."]}, "run_times": {"this_property": ["r²SCAN+U single point with independent-particle optics (7 atoms, 1,600 k-points, 44 empty bands, spin-polarised): 40 min on 4 vCPUs (Intel Xeon)."]}}